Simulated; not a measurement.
{"formula": "Zr4C3P", "space_group": "P6_3/mmc", "property": "Bader charges", "method": {"name": "r²SCAN, with Bader's analysis of the density", "program": "our DFT code", "known_error": "In our tests on over 100 crystals, our DFT code's and VASP's mean charges of an element differed by 0.01 e in the median, and by about 0.3 e at most, in perchlorates, where our DFT code's match a calculation with all the electrons."}, "notes": ["Sites are numbered by element in the order of the structure's list, and are given only where an element's atoms differ by 0.05 e or more.", "A Bader charge is not an oxidation state: in a salt it's usually smaller, and in an alloy it also counts how the atoms share the space.", "Our own script averages the atoms' charges, and gives any maximum of the density on a bond between two like atoms of a non-metal or metalloid to those atoms.", "Electrons between the atoms, as in an electride, count as an atom's unless the density has a maximum there."], "structure": {"cell": {"a": 3.405, "c": 22.988}, "sites": [["Zr", "4e", 0, 0, 0.1714], ["Zr", "4f", "1/3", "2/3", 0.057], ["C", "2a", 0, 0, 0], ["C", "4f", "1/3", "2/3", 0.6192], ["P", "2c", "1/3", "2/3", 0.25]], "relaxed_in": "r²SCAN", "starting_structure": "a calculated one from the Open Quantum Materials Database"}, "values": {"mean_charges_e": {"Zr": 1.93, "C": -2.07, "P": -1.52}, "charges_of_unlike_sites_e": {"Zr1": 1.9, "Zr2": 1.97}, "mean_basin_volumes_Å3": {"Zr": 12.0, "C": 15.1, "P": 21.8}}, "ground_state": {"method": "r²SCAN", "program": "our DFT code", "energy_above_hull_meV_per_atom": 6, "magnetic_order": "none"}, "run_times": {"this_property": ["Our DFT code, r²SCAN single point with Bader charges (16 atoms, 675 k-points): 11 s on 16 vCPUs (AMD EPYC)."]}}